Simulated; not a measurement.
{"formula": "PrPd2As2", "space_group": "I4/mmm", "property": "orbital make-up of the electronic states", "method": {"name": "r²SCAN, with Löwdin's projections of the states", "program": "our DFT code", "known_error": "In our tests on 61 crystals, our DFT code and VASP agreed within 0.05 eV on a centre and 1 point on a share nine times in ten, but another choice of orbitals often changes a share by 10 to 60% of itself, and typically moves a centre by 0.1 eV, or by 0.3 for an early metal's d and 0.7 for a metal's p."}, "notes": ["Our DFT code projects the states on free atoms' orbitals, made orthogonal by Löwdin's method, and our own script averages over energy, so counts and shares are approximate.", "A shell's centre is the mean energy of the middle 80% of its filled states, over all its element's atoms, and its marks are the means around their 10% and 90% points. Its count includes its share of the bonds, so a formally empty shell has one too.", "Energies are from the Fermi level, and states are counted down to −12 eV, or −17 for Pr 5d, As 4s and As 4p. A shell may have gaps between its marks, so its centre is a mean and needn't be a level. Weight in a distant band can pull a mark far out, and the centre too.", "Densities of states are of both spins, and are converged to about 5%, except beside narrow peaks and in dips. Those at the Fermi level are averaged over about 0.1 eV, so beside a steep edge they take in its tail.", "The rest of the states lies in shells that aren't named, such as most elements' outer s, or in no orbital, as between the atoms. Most metals' empty p shells aren't projected on, so their neighbours' counts and shares take in part of that weight.", "The d shell of Pr is wide enough to take in part of the neighbours' states, so its weight in the filled states and at the Fermi level can be too high.", "The remaining notes are on the crystal's structure and ground state.", "A real form can lie above another if it is made at high pressure or temperature. DFT can also misrank two forms, as r²SCAN puts rutile above anatase, and hcp Co above bcc.", "Pr is calculated as trivalent, with its 4f electrons held in the core, so their moment and levels are left out. Its PAW file is pslibrary's, regenerated with an added f projector that was set by agreement with VASP."], "caution": "The crystal's structure or ground state is in some doubt; see the notes after the results.", "structure": {"cell": {"a": 4.294, "c": 10.453}, "sites": [["Pr", "2a", 0, 0, 0], ["Pd", "4d", 0, 0.5, 0.25], ["As", "4e", 0, 0, 0.3799]], "relaxed_in": "r²SCAN", "starting_structure": "a calculated one from the Materials Project"}, "values": {"filled_shells": {"Pr 5d": {"electrons_per_atom": 2.1, "centre_eV": -2.84, "lower_mark_eV": null, "upper_mark_eV": -0.5}, "Pd 4d": {"electrons_per_atom": 9.3, "centre_eV": -3.45, "lower_mark_eV": -5.4, "upper_mark_eV": -1.4}, "As 4s": {"electrons_per_atom": 1.6, "centre_eV": -11.99, "lower_mark_eV": -13.4, "upper_mark_eV": -5.9}, "As 4p": {"electrons_per_atom": 3.5, "centre_eV": -4.37, "lower_mark_eV": -6.5, "upper_mark_eV": -1.0}}, "states_at_the_fermi_level_per_eV_per_atom": 0.28, "mean_states_per_eV_per_atom_in_ranges_from_the_fermi_level": {"−1.5 to 0 eV": 0.61, "−0.3 to 0 eV": 0.33, "0 to 0.3 eV": 0.25, "0 to 1.5 eV": 0.36}, "shares_at_the_fermi_level_percent": {"As 4p": 34, "Pd 4d": 30, "Pr 5d": 24, "As 4s": 5, "the rest": 7}, "states_at_the_fermi_level_per_eV_per_atom_of_its_element": {"Pr 5d": 0.35, "Pd 4d": 0.21, "As 4s": 0.035, "As 4p": 0.24}}, "ground_state": {"method": "r²SCAN", "program": "our DFT code", "energy_above_hull_meV_per_atom": 28, "magnetic_order_without_4f_moments": "none"}, "notes_on_the_results": {"notes": ["Part of Pr 5d lies far down, among the s bands, which pull its lower mark down to −8.5 eV, so that isn't given as a value.", "Within 1.5 eV of the Fermi level the density of states, per eV and atom and averaged over about 0.1 eV, is highest (1.10) at −1.00 eV. It stays above half of that from −1.48 to −0.78 eV. Within 1.5 eV of the Fermi level it is lowest (0.24) at +0.20 eV.", "The remaining notes are on the crystal's structure and ground state.", "Another structure of this formula, one built by analogy with a form of PrNi₂As₂, in space group P4/nmm, lies 19 meV per atom below the crystal."]}, "run_times": {"this_property": ["Our DFT code, r²SCAN single point with density of states (5 atoms, 9×9×9 k-mesh, 17×17×17 k-mesh for the density of states): 35 s on 4 vCPUs (AMD EPYC)."]}}